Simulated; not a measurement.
{"material": "amorphous Al₀.₇La₀.₃O₁.₅ on 4H-SiC", "family": "amorphous insulators on GaN and silicon carbide", "design": {"channel": "4H-SiC", "host": "Al", "guest": "La", "share": 0.3, "nitrogen": 0}, "what": "one periodic stack of amorphous Al₀.₇La₀.₃O₁.₅ and 4H-SiC(0001), with two interfaces", "formula": "Al28La12C120H24O72Si120", "method": "Quenched from the melt with the learned potential PET-MAD, and partly relaxed in r²SCAN with the channel's inner planes held. The barriers use this stack's line-up, HSE06 edges for the channel, and dielectric-dependent PBE0 edges for the vibrating glass. The channel is two mirrored halves, whose backs are capped with hydrogen and face each other across a gap.", "check_against_measurements": {"summary": "Barriers for holes were compared with 18 photoemission values from three groups, mostly of simple oxides on GaN. A change of insulator within one group's values was 0.63 eV off, against 1.03 eV for predicting no change, but among the metal oxides alone it was hardly better than predicting no change. Barriers for electrons failed the same check (1.6 eV off, no better than no change), and oxynitrides, the interface's own dipole and the other properties are unchecked.", "properties": {"barrier for holes": {"bar": "missed, with an error in a change of 0.63 eV, where 0.5 was allowed and predicting no change gives 1.03", "least_change_taken_as_resolved": "0.65 eV"}}, "failed": {"barrier for electrons": "an error in a change of 1.63 eV, against a bar of 0.50 and 1.60 for predicting no change"}}, "known_limit": "Against 12 measured cases on GaN and SiC, ten of this method's conduction edges were within about 0.8 eV, as often high as low. MgO's was about 3 eV too low, and that of an oxide of Al and Ti 1.5 eV too high. So a change in the barrier for electrons between insulators was no better than predicting none.", "caveats": ["By our own rule, a cell is partly crystallised if its cations' strongest Bragg peak is over half a perfect crystal's. Glassy ones have 0.15 to 0.4 of it, and some lie between.", "The hybrid's gaps of these glasses can miss those of real films by about 2 eV either way. Silica's is 9.9 eV against a measured 8.9 (Afanas'ev and Stesmans, 2000), and MgO's barriers on GaN are 2.3 eV for holes and 0.1 for electrons, against a measured 1.2 and 2.8 (Supardan and colleagues, 2019)."], "against_photoemission": "This very pair wasn't compared. In the check's Al₂O₃ on 4H-SiC, the insulator's conduction edge over the channel's valence edge is 0.82 eV below one group's measured value, and the barrier for holes is 0.71 eV above one group's measured value. This design may miss by another amount.", "quench_ps": 13.8, "partly_crystallised": false, "strongest_bragg_peak_of_the_cations": 0.271, "barriers_ev": {"electrons": 1.224, "holes": 2.124}, "r2scan_gap_at_one_k_point_ev": 2.029, "largest_force_left_ev_angstrom": 0.269, "structure_from_learned_potential": {"lattice_angstrom": [[9.228, 5.328, 0.0], [-9.228, 5.328, 0.0], [0.0, 0.0, 45.487]], "sites_fractional": [["Si", 0.9965, 0.4955, 0.6008], ["Si", 0.1569, 0.8273, 0.6032], ["Si", 0.9953, 0.9986, 0.6023], ["Si", 0.1647, 0.3337, 0.6044], ["Si", 0.3311, 0.6691, 0.6046], ["Si", 0.3272, 0.1642, 0.6027], ["Si", 0.4997, 0.5031, 0.6009], ["Si", 0.666, 0.8335, 0.6031], ["Si", 0.4973, 0.9955, 0.6037], ["Si", 0.6619, 0.329, 0.6009], ["Si", 0.8297, 0.6637, 0.6029], ["Si", 0.8331, 0.1668, 0.6022], ["C", 0.164, 0.6654, 0.5889], ["C", 0.3292, 0.9961, 0.5909], ["C", 0.1641, 0.1664, 0.5891], ["C", 0.3312, 0.5021, 0.5898], ["C", 0.498, 0.8327, 0.5893], ["C", 0.4959, 0.3312, 0.5885], ["C", 0.667, 0.6678, 0.5884], ["C", 0.8305, 0.0002, 0.5887], ["C", 0.6624, 0.1626, 0.589], ["C", 0.8285, 0.4966, 0.5884], ["C", 0.995, 0.8308, 0.5885], ["C", 0.9987, 0.3311, 0.5883], ["Si", 0.1666, 0.6667, 0.5473], ["Si", 0.3325, 0.9989, 0.5477], ["Si", 0.1663, 0.167, 0.5474], ["Si", 0.3325, 0.5006, 0.5477], ["Si", 0.4995, 0.8333, 0.5475], ["Si", 0.499, 0.3329, 0.5468], ["Si", 0.6672, 0.6673, 0.547], ["Si", 0.8329, 0.0001, 0.5472], ["Si", 0.6657, 0.1654, 0.547], ["Si", 0.8324, 0.4996, 0.5468], ["Si", 0.999, 0.8327, 0.5472], ["Si", 0.0001, 0.3327, 0.547], ["C", 0.1667, 0.5, 0.5334], ["C", 0.3333, 0.8333, 0.5334], ["C", 0.1667, 1.0, 0.5334], ["C", 0.3333, 0.3333, 0.5334], ["C", 0.5, 0.6667, 0.5334], ["C", 0.5, 0.1667, 0.5334], ["C", 0.6667, 0.5, 0.5334], ["C", 0.8333, 0.8333, 0.5334], ["C", 0.6667, 1.0, 0.5334], ["C", 0.8333, 0.3333, 0.5334], ["C", 0.0, 0.6667, 0.5334], ["C", 0.0, 0.1667, 0.5334], ["Si", 0.1667, 0.5, 0.4918], ["Si", 0.3333, 0.8333, 0.4918], ["Si", 0.1667, 1.0, 0.4918], ["Si", 0.3333, 0.3333, 0.4918], ["Si", 0.5, 0.6667, 0.4918], ["Si", 0.5, 0.1667, 0.4918], ["Si", 0.6667, 0.5, 0.4918], ["Si", 0.8333, 0.8333, 0.4918], ["Si", 0.6667, 1.0, 0.4918], ["Si", 0.8333, 0.3333, 0.4918], ["Si", 0.0, 0.6667, 0.4918], ["Si", 0.0, 0.1667, 0.4918], ["C", 0.1667, 0.6667, 0.4779], ["C", 0.3333, 0.0, 0.4779], ["C", 0.1667, 0.1667, 0.4779], ["C", 0.3333, 0.5, 0.4779], ["C", 0.5, 0.8333, 0.4779], ["C", 0.5, 0.3333, 0.4779], ["C", 0.6667, 0.6667, 0.4779], ["C", 0.8333, 0.0, 0.4779], ["C", 0.6667, 0.1667, 0.4779], ["C", 0.8333, 0.5, 0.4779], ["C", 0.0, 0.8333, 0.4779], ["C", 0.0, 0.3333, 0.4779], ["Si", 0.1667, 0.6667, 0.4364], ["Si", 0.3333, 0.0, 0.4364], ["Si", 0.1667, 0.1667, 0.4364], ["Si", 0.3333, 0.5, 0.4364], ["Si", 0.5, 0.8333, 0.4364], ["Si", 0.5, 0.3333, 0.4364], ["Si", 0.6667, 0.6667, 0.4364], ["Si", 0.8333, 0.0, 0.4364], ["Si", 0.6667, 0.1667, 0.4364], ["Si", 0.8333, 0.5, 0.4364], ["Si", 0.0, 0.8333, 0.4364], ["Si", 0.0, 0.3333, 0.4364], ["C", 1.0, 0.5, 0.4227], ["C", 0.1667, 0.8333, 0.4227], ["C", 0.0, 0.0, 0.4227], ["C", 0.1667, 0.3333, 0.4227], ["C", 0.3333, 0.6667, 0.4227], ["C", 0.3333, 0.1667, 0.4227], ["C", 0.5, 0.5, 0.4227], ["C", 0.6667, 0.8333, 0.4227], ["C", 0.5, 1.0, 0.4227], ["C", 0.6667, 0.3333, 0.4227], ["C", 0.8333, 0.6667, 0.4227], ["C", 0.8333, 0.1667, 0.4227], ["Si", 1.0, 0.5, 0.381], ["Si", 0.1667, 0.8333, 0.381], ["Si", 0.0, 0.0, 0.381], ["Si", 0.1667, 0.3333, 0.381], ["Si", 0.3333, 0.6667, 0.381], ["Si", 0.3333, 0.1667, 0.381], ["Si", 0.5, 0.5, 0.381], ["Si", 0.6667, 0.8333, 0.381], ["Si", 0.5, 1.0, 0.381], ["Si", 0.6667, 0.3333, 0.381], ["Si", 0.8333, 0.6667, 0.381], ["Si", 0.8333, 0.1667, 0.381], ["C", 0.1667, 0.6667, 0.3672], ["C", 0.3333, 0.0, 0.3672], ["C", 0.1667, 0.1667, 0.3672], ["C", 0.3333, 0.5, 0.3672], ["C", 0.5, 0.8333, 0.3672], ["C", 0.5, 0.3333, 0.3672], ["C", 0.6667, 0.6667, 0.3672], ["C", 0.8333, 0.0, 0.3672], ["C", 0.6667, 0.1667, 0.3672], ["C", 0.8333, 0.5, 0.3672], ["C", 0.0, 0.8333, 0.3672], ["C", 0.0, 0.3333, 0.3672], ["H", 0.1667, 0.6667, 0.3437], ["H", 0.3333, 0.0, 0.3437], ["H", 0.1667, 0.1667, 0.3437], ["H", 0.3333, 0.5, 0.3437], ["H", 0.5, 0.8333, 0.3437], ["H", 0.5, 0.3333, 0.3437], ["H", 0.6667, 0.6667, 0.3437], ["H", 0.8333, 0.0, 0.3437], ["H", 0.6667, 0.1667, 0.3437], ["H", 0.8333, 0.5, 0.3437], ["H", 0.0, 0.8333, 0.3437], ["H", 0.0, 0.3333, 0.3437], ["Si", 0.9971, 0.4965, 1.0], ["Si", 0.1726, 0.8425, 0.9973], ["Si", 0.0096, 0.0048, 0.9998], ["Si", 0.168, 0.3389, 0.0008], ["Si", 0.3362, 0.672, 0.9999], ["Si", 0.3382, 0.1786, 0.0009], ["Si", 0.5026, 0.5092, 0.0023], ["Si", 0.6727, 0.8376, 0.0], ["Si", 0.5055, 0.0024, 0.9999], ["Si", 0.6682, 0.3293, 0.0022], ["Si", 0.8354, 0.6661, 0.0003], ["Si", 0.8366, 0.1663, 0.0013], ["C", 0.166, 0.6696, 0.0113], ["C", 0.3381, 0.0074, 0.0128], ["C", 0.1708, 0.1728, 0.0144], ["C", 0.3344, 0.5044, 0.0147], ["C", 0.504, 0.8364, 0.014], ["C", 0.5052, 0.3405, 0.0139], ["C", 0.6711, 0.6711, 0.0143], ["C", 0.8392, 0.0009, 0.0136], ["C", 0.6694, 0.1658, 0.015], ["C", 0.8336, 0.4987, 0.0144], ["C", 0.0036, 0.8348, 0.013], ["C", 0.0012, 0.3354, 0.0149], ["Si", 0.1663, 0.6674, 0.0545], ["Si", 0.3337, 0.001, 0.0549], ["Si", 0.1671, 0.1674, 0.0557], ["Si", 0.3332, 0.5009, 0.0558], ["Si", 0.5008, 0.8339, 0.0554], ["Si", 0.5006, 0.3344, 0.0559], ["Si", 0.6676, 0.6678, 0.0557], ["Si", 0.8343, 0.9998, 0.0553], ["Si", 0.6671, 0.1662, 0.056], ["Si", 0.8337, 0.4997, 0.0557], ["Si", 0.0009, 0.8336, 0.0549], ["Si", 0.0002, 0.3339, 0.0558], ["C", 0.1667, 0.5, 0.0691], ["C", 0.3333, 0.8333, 0.0691], ["C", 0.1667, 1.0, 0.0691], ["C", 0.3333, 0.3333, 0.0691], ["C", 0.5, 0.6667, 0.0691], ["C", 0.5, 0.1667, 0.0691], ["C", 0.6667, 0.5, 0.0691], ["C", 0.8333, 0.8333, 0.0691], ["C", 0.6667, 1.0, 0.0691], ["C", 0.8333, 0.3333, 0.0691], ["C", 0.0, 0.6667, 0.0691], ["C", 0.0, 0.1667, 0.0691], ["Si", 0.1667, 0.5, 0.1107], ["Si", 0.3333, 0.8333, 0.1107], ["Si", 0.1667, 1.0, 0.1107], ["Si", 0.3333, 0.3333, 0.1107], ["Si", 0.5, 0.6667, 0.1107], ["Si", 0.5, 0.1667, 0.1107], ["Si", 0.6667, 0.5, 0.1107], ["Si", 0.8333, 0.8333, 0.1107], ["Si", 0.6667, 1.0, 0.1107], ["Si", 0.8333, 0.3333, 0.1107], ["Si", 0.0, 0.6667, 0.1107], ["Si", 0.0, 0.1667, 0.1107], ["C", 0.1667, 0.6667, 0.1246], ["C", 0.3333, 0.0, 0.1246], ["C", 0.1667, 0.1667, 0.1246], ["C", 0.3333, 0.5, 0.1246], ["C", 0.5, 0.8333, 0.1246], ["C", 0.5, 0.3333, 0.1246], ["C", 0.6667, 0.6667, 0.1246], ["C", 0.8333, 0.0, 0.1246], ["C", 0.6667, 0.1667, 0.1246], ["C", 0.8333, 0.5, 0.1246], ["C", 0.0, 0.8333, 0.1246], ["C", 0.0, 0.3333, 0.1246], ["Si", 0.1667, 0.6667, 0.1661], ["Si", 0.3333, 0.0, 0.1661], ["Si", 0.1667, 0.1667, 0.1661], ["Si", 0.3333, 0.5, 0.1661], ["Si", 0.5, 0.8333, 0.1661], ["Si", 0.5, 0.3333, 0.1661], ["Si", 0.6667, 0.6667, 0.1661], ["Si", 0.8333, 0.0, 0.1661], ["Si", 0.6667, 0.1667, 0.1661], ["Si", 0.8333, 0.5, 0.1661], ["Si", 0.0, 0.8333, 0.1661], ["Si", 0.0, 0.3333, 0.1661], ["C", 1.0, 0.5, 0.1798], ["C", 0.1667, 0.8333, 0.1798], ["C", 0.0, 0.0, 0.1798], ["C", 0.1667, 0.3333, 0.1798], ["C", 0.3333, 0.6667, 0.1798], ["C", 0.3333, 0.1667, 0.1798], ["C", 0.5, 0.5, 0.1798], ["C", 0.6667, 0.8333, 0.1798], ["C", 0.5, 1.0, 0.1798], ["C", 0.6667, 0.3333, 0.1798], ["C", 0.8333, 0.6667, 0.1798], ["C", 0.8333, 0.1667, 0.1798], ["Si", 1.0, 0.5, 0.2214], ["Si", 0.1667, 0.8333, 0.2214], ["Si", 0.0, 0.0, 0.2214], ["Si", 0.1667, 0.3333, 0.2214], ["Si", 0.3333, 0.6667, 0.2214], ["Si", 0.3333, 0.1667, 0.2214], ["Si", 0.5, 0.5, 0.2214], ["Si", 0.6667, 0.8333, 0.2214], ["Si", 0.5, 1.0, 0.2214], ["Si", 0.6667, 0.3333, 0.2214], ["Si", 0.8333, 0.6667, 0.2214], ["Si", 0.8333, 0.1667, 0.2214], ["C", 0.1667, 0.6667, 0.2353], ["C", 0.3333, 0.0, 0.2353], ["C", 0.1667, 0.1667, 0.2353], ["C", 0.3333, 0.5, 0.2353], ["C", 0.5, 0.8333, 0.2353], ["C", 0.5, 0.3333, 0.2353], ["C", 0.6667, 0.6667, 0.2353], ["C", 0.8333, 0.0, 0.2353], ["C", 0.6667, 0.1667, 0.2353], ["C", 0.8333, 0.5, 0.2353], ["C", 0.0, 0.8333, 0.2353], ["C", 0.0, 0.3333, 0.2353], ["H", 0.1667, 0.6667, 0.2588], ["H", 0.3333, 0.0, 0.2588], ["H", 0.1667, 0.1667, 0.2588], ["H", 0.3333, 0.5, 0.2588], ["H", 0.5, 0.8333, 0.2588], ["H", 0.5, 0.3333, 0.2588], ["H", 0.6667, 0.6667, 0.2588], ["H", 0.8333, 0.0, 0.2588], ["H", 0.6667, 0.1667, 0.2588], ["H", 0.8333, 0.5, 0.2588], ["H", 0.0, 0.8333, 0.2588], ["H", 0.0, 0.3333, 0.2588], ["O", 0.3537, 0.6831, 0.9645], ["O", 0.296, 0.7942, 0.8059], ["La", 0.6743, 0.395, 0.783], ["Al", 0.492, 0.3357, 0.6509], ["O", 0.1171, 0.2917, 0.7564], ["O", 0.6958, 0.2567, 0.8295], ["Al", 0.2627, 0.4652, 0.7416], ["La", 0.118, 0.0002, 0.6744], ["Al", 0.0953, 0.1433, 0.7332], ["Al", 0.6705, 0.1666, 0.6551], ["Al", 0.6769, 0.2013, 0.7276], ["O", 0.6804, 0.2045, 0.9085], ["La", 0.3112, 0.4208, 0.8157], ["O", 0.6382, 0.3052, 0.6384], ["O", 0.9642, 0.4628, 0.9631], ["O", 0.6706, 0.8261, 0.9637], ["O", 0.829, 0.6411, 0.965], ["O", 0.3493, 0.3741, 0.9099], ["O", 0.1931, 0.8739, 0.9617], ["O", 0.3998, 0.0919, 0.9221], ["O", 0.7907, 0.0853, 0.8643], ["Al", 0.3208, 0.1049, 0.8186], ["O", 0.1832, 0.5253, 0.7166], ["O", 0.3103, 0.7643, 0.7455], ["Al", 0.7471, 0.5724, 0.8983], ["Al", 0.9174, 0.7837, 0.7336], ["Al", 0.9731, 0.3226, 0.774], ["O", 0.8226, 0.2904, 0.7531], ["O", 0.0756, 0.7711, 0.7384], ["O", 0.3783, 0.0258, 0.8463], ["O", 0.287, 0.8469, 0.6917], ["O", 0.2722, 0.1632, 0.7271], ["O", 0.3443, 0.2083, 0.9639], ["Al", 0.159, 0.6926, 0.714], ["Al", 0.4452, 0.3774, 0.9408], ["Al", 0.4049, 0.8295, 0.6666], ["O", 0.5138, 0.4983, 0.6368], ["O", 0.3355, 0.6909, 0.6402], ["O", 0.5405, 0.5144, 0.7949], ["Al", 0.9969, 0.3159, 0.9485], ["La", 0.3108, 0.9921, 0.7556], ["Al", 0.5581, 0.6089, 0.761], ["O", 0.5127, 0.3847, 0.6865], ["O", 0.6645, 0.8277, 0.6384], ["O", 0.8687, 0.5533, 0.8178], ["O", 0.9634, 0.2393, 0.9137], ["O", 0.8236, 0.179, 0.6383], ["O", 0.3129, 0.2366, 0.8401], ["La", 0.0152, 0.7885, 0.8302], ["La", 0.6287, 0.7733, 0.8577], ["O", 0.3961, 0.5388, 0.8581], ["O", 0.3366, 0.1755, 0.6394], ["Al", 0.8, 0.4257, 0.8452], ["O", 0.835, 0.6521, 0.6395], ["O", 0.1047, 0.7224, 0.8732], ["O", 0.4794, 0.6847, 0.9114], ["O", 0.9924, 0.9972, 0.6376], ["La", 0.0226, 0.3555, 0.6765], ["La", 0.6607, 0.6913, 0.675], ["O", 0.5542, 0.0234, 0.739], ["Al", 0.4938, 0.843, 0.7298], ["O", 0.6679, 0.3154, 0.9652], ["O", 0.1584, 0.3378, 0.6396], ["O", 0.9801, 0.9699, 0.7483], ["La", 0.796, 0.9325, 0.7823], ["La", 0.4589, 0.2469, 0.8782], ["Al", 0.247, 0.662, 0.779], ["O", 0.0412, 0.0158, 0.9645], ["O", 0.9881, 0.4972, 0.6366], ["O", 0.4461, 0.1797, 0.7905], ["Al", 0.5059, 0.69, 0.9486], ["La", 0.9076, 0.9746, 0.9211], ["O", 0.5731, 0.2857, 0.7369], ["O", 0.5153, 0.804, 0.6931], ["O", 0.119, 0.0041, 0.9105], ["O", 0.0858, 0.4994, 0.7861], ["Al", 0.219, 0.0334, 0.9425], ["O", 0.8184, 0.8343, 0.8239], ["O", 0.6234, 0.4451, 0.925], ["O", 0.1328, 0.8123, 0.6394], ["O", 0.7788, 0.7475, 0.8942], ["O", 0.9148, 0.3957, 0.8691], ["O", 0.4319, 0.4671, 0.7354], ["O", 0.0547, 0.1688, 0.6981], ["O", 0.011, 0.5948, 0.6892], ["Al", 0.3353, 0.5223, 0.8949], ["O", 0.7267, 0.2116, 0.6909], ["O", 0.6861, 0.4662, 0.8665], ["O", 0.1867, 0.5516, 0.9023], ["O", 0.1636, 0.9782, 0.801], ["Al", 0.807, 0.4847, 0.9472], ["O", 0.1577, 0.3472, 0.9652], ["La", 0.3163, 0.8302, 0.9016], ["Al", 0.0318, 0.5519, 0.8895], ["Al", 0.8315, 0.2251, 0.8891], ["O", 0.8473, 0.1675, 0.9658], ["O", 0.8941, 0.551, 0.913], ["Al", 0.574, 0.1535, 0.9397], ["O", 0.4442, 0.8293, 0.8642], ["O", 0.5224, 0.0121, 0.9644], ["O", 0.6103, 0.9591, 0.8168], ["O", 0.4926, 0.5227, 0.9655], ["O", 0.3483, 0.5718, 0.7738], ["O", 0.8916, 0.8055, 0.6962], ["O", 0.5104, 0.0, 0.6424], ["Al", 0.9884, 0.6446, 0.6546], ["Al", 0.4324, 0.9054, 0.8307], ["O", 0.8981, 0.1846, 0.8021], ["Al", 0.4458, 0.3198, 0.7204], ["Al", 0.7553, 0.1298, 0.8285], ["O", 0.5914, 0.7854, 0.7523], ["O", 0.7522, 0.6625, 0.7535]]}, "structure_after_r2scan": {"lattice_angstrom": [[9.228, 5.328, 0.0], [-9.228, 5.328, 0.0], [0.0, 0.0, 45.487]], "sites_fractional": [["Si", 0.9977, 0.4997, 0.6025], ["Si", 0.1598, 0.8287, 0.6035], ["Si", 0.9938, 0.9965, 0.602], ["Si", 0.1638, 0.3303, 0.6046], ["Si", 0.3314, 0.667, 0.6038], ["Si", 0.329, 0.1642, 0.5998], ["Si", 0.5019, 0.5025, 0.6023], ["Si", 0.6657, 0.835, 0.6016], ["Si", 0.4956, 0.9933, 0.6028], ["Si", 0.6624, 0.3287, 0.601], ["Si", 0.8323, 0.6631, 0.6024], ["Si", 0.833, 0.1674, 0.602], ["C", 0.165, 0.6658, 0.589], ["C", 0.33, 0.9953, 0.5896], ["C", 0.1626, 0.1644, 0.5884], ["C", 0.3321, 0.4994, 0.5904], ["C", 0.4967, 0.8313, 0.5884], ["C", 0.4985, 0.3332, 0.5879], ["C", 0.6675, 0.6672, 0.5888], ["C", 0.8312, 0.0013, 0.5879], ["C", 0.662, 0.1621, 0.5888], ["C", 0.8289, 0.4954, 0.5885], ["C", 0.9968, 0.8306, 0.5884], ["C", 0.9996, 0.3335, 0.5891], ["Si", 0.1664, 0.6666, 0.5475], ["Si", 0.3324, 0.9981, 0.5474], ["Si", 0.1655, 0.1666, 0.5472], ["Si", 0.3329, 0.5, 0.548], ["Si", 0.4992, 0.8331, 0.5472], ["Si", 0.5, 0.3339, 0.5466], ["Si", 0.667, 0.6668, 0.5472], ["Si", 0.8331, 0.0005, 0.547], ["Si", 0.6655, 0.1652, 0.5471], ["Si", 0.8325, 0.4991, 0.5471], ["Si", 0.9994, 0.8326, 0.5472], ["Si", 0.0004, 0.3334, 0.5475], ["C", 0.1667, 0.5, 0.5334], ["C", 0.3333, 0.8333, 0.5334], ["C", 0.1667, 1.0, 0.5334], ["C", 0.3333, 0.3333, 0.5334], ["C", 0.5, 0.6667, 0.5334], ["C", 0.5, 0.1667, 0.5334], ["C", 0.6667, 0.5, 0.5334], ["C", 0.8333, 0.8333, 0.5334], ["C", 0.6667, 1.0, 0.5334], ["C", 0.8333, 0.3333, 0.5334], ["C", 0.0, 0.6667, 0.5334], ["C", 0.0, 0.1667, 0.5334], ["Si", 0.1667, 0.5, 0.4918], ["Si", 0.3333, 0.8333, 0.4918], ["Si", 0.1667, 1.0, 0.4918], ["Si", 0.3333, 0.3333, 0.4918], ["Si", 0.5, 0.6667, 0.4918], ["Si", 0.5, 0.1667, 0.4918], ["Si", 0.6667, 0.5, 0.4918], ["Si", 0.8333, 0.8333, 0.4918], ["Si", 0.6667, 1.0, 0.4918], ["Si", 0.8333, 0.3333, 0.4918], ["Si", 0.0, 0.6667, 0.4918], ["Si", 0.0, 0.1667, 0.4918], ["C", 0.1667, 0.6667, 0.4779], ["C", 0.3333, 0.0, 0.4779], ["C", 0.1667, 0.1667, 0.4779], ["C", 0.3333, 0.5, 0.4779], ["C", 0.5, 0.8333, 0.4779], ["C", 0.5, 0.3333, 0.4779], ["C", 0.6667, 0.6667, 0.4779], ["C", 0.8333, 0.0, 0.4779], ["C", 0.6667, 0.1667, 0.4779], ["C", 0.8333, 0.5, 0.4779], ["C", 0.0, 0.8333, 0.4779], ["C", 0.0, 0.3333, 0.4779], ["Si", 0.1667, 0.6667, 0.4364], ["Si", 0.3333, 0.0, 0.4364], ["Si", 0.1667, 0.1667, 0.4364], ["Si", 0.3333, 0.5, 0.4364], ["Si", 0.5, 0.8333, 0.4364], ["Si", 0.5, 0.3333, 0.4364], ["Si", 0.6667, 0.6667, 0.4364], ["Si", 0.8333, 0.0, 0.4364], ["Si", 0.6667, 0.1667, 0.4364], ["Si", 0.8333, 0.5, 0.4364], ["Si", 0.0, 0.8333, 0.4364], ["Si", 0.0, 0.3333, 0.4364], ["C", 1.0, 0.5, 0.4227], ["C", 0.1667, 0.8333, 0.4227], ["C", 0.0, 0.0, 0.4227], ["C", 0.1667, 0.3333, 0.4227], ["C", 0.3333, 0.6667, 0.4227], ["C", 0.3333, 0.1667, 0.4227], ["C", 0.5, 0.5, 0.4227], ["C", 0.6667, 0.8333, 0.4227], ["C", 0.5, 1.0, 0.4227], ["C", 0.6667, 0.3333, 0.4227], ["C", 0.8333, 0.6667, 0.4227], ["C", 0.8333, 0.1667, 0.4227], ["Si", 1.0, 0.5, 0.381], ["Si", 0.1667, 0.8333, 0.381], ["Si", 0.0, 0.0, 0.381], ["Si", 0.1667, 0.3333, 0.381], ["Si", 0.3333, 0.6667, 0.381], ["Si", 0.3333, 0.1667, 0.381], ["Si", 0.5, 0.5, 0.381], ["Si", 0.6667, 0.8333, 0.381], ["Si", 0.5, 1.0, 0.381], ["Si", 0.6667, 0.3333, 0.381], ["Si", 0.8333, 0.6667, 0.381], ["Si", 0.8333, 0.1667, 0.381], ["C", 0.1667, 0.6667, 0.3672], ["C", 0.3333, 0.0, 0.3672], ["C", 0.1667, 0.1667, 0.3672], ["C", 0.3333, 0.5, 0.3672], ["C", 0.5, 0.8333, 0.3672], ["C", 0.5, 0.3333, 0.3672], ["C", 0.6667, 0.6667, 0.3672], ["C", 0.8333, 0.0, 0.3672], ["C", 0.6667, 0.1667, 0.3672], ["C", 0.8333, 0.5, 0.3672], ["C", 0.0, 0.8333, 0.3672], ["C", 0.0, 0.3333, 0.3672], ["H", 0.1667, 0.6667, 0.3437], ["H", 0.3333, 0.0, 0.3437], ["H", 0.1667, 0.1667, 0.3437], ["H", 0.3333, 0.5, 0.3437], ["H", 0.5, 0.8333, 0.3437], ["H", 0.5, 0.3333, 0.3437], ["H", 0.6667, 0.6667, 0.3437], ["H", 0.8333, 0.0, 0.3437], ["H", 0.6667, 0.1667, 0.3437], ["H", 0.8333, 0.5, 0.3437], ["H", 0.0, 0.8333, 0.3437], ["H", 0.0, 0.3333, 0.3437], ["Si", 0.9961, 0.4946, 0.9994], ["Si", 0.1714, 0.84, 0.9972], ["Si", 0.0088, 0.0027, 1.0], ["Si", 0.1667, 0.3368, 0.0003], ["Si", 0.3352, 0.6703, 0.9997], ["Si", 0.337, 0.1767, 0.0008], ["Si", 0.5014, 0.5062, 0.0022], ["Si", 0.6719, 0.8356, 1.0], ["Si", 0.505, 0.0004, 0.9997], ["Si", 0.6677, 0.3276, 0.0019], ["Si", 0.8345, 0.6637, 0.9998], ["Si", 0.836, 0.1646, 0.0009], ["C", 0.1654, 0.6678, 0.0111], ["C", 0.3374, 0.0057, 0.0125], ["C", 0.17, 0.1714, 0.0143], ["C", 0.3334, 0.5026, 0.0143], ["C", 0.503, 0.8345, 0.0139], ["C", 0.5045, 0.3385, 0.0137], ["C", 0.6703, 0.6689, 0.0141], ["C", 0.8384, 0.9994, 0.0134], ["C", 0.6689, 0.1643, 0.0148], ["C", 0.8333, 0.4971, 0.0141], ["C", 0.0025, 0.8326, 0.0129], ["C", 0.0005, 0.334, 0.0147], ["Si", 0.1659, 0.6668, 0.0543], ["Si", 0.3336, 0.0008, 0.0547], ["Si", 0.1669, 0.1674, 0.0555], ["Si", 0.3328, 0.5005, 0.0556], ["Si", 0.5007, 0.8336, 0.0552], ["Si", 0.5006, 0.3341, 0.0557], ["Si", 0.6675, 0.6674, 0.0555], ["Si", 0.8341, 0.9995, 0.0552], ["Si", 0.6671, 0.1659, 0.0558], ["Si", 0.8336, 0.4993, 0.0555], ["Si", 0.0005, 0.833, 0.0548], ["Si", 1.0, 0.3336, 0.0556], ["C", 0.1667, 0.5, 0.0691], ["C", 0.3333, 0.8333, 0.0691], ["C", 0.1667, 1.0, 0.0691], ["C", 0.3333, 0.3333, 0.0691], ["C", 0.5, 0.6667, 0.0691], ["C", 0.5, 0.1667, 0.0691], ["C", 0.6667, 0.5, 0.0691], ["C", 0.8333, 0.8333, 0.0691], ["C", 0.6667, 1.0, 0.0691], ["C", 0.8333, 0.3333, 0.0691], ["C", 0.0, 0.6667, 0.0691], ["C", 0.0, 0.1667, 0.0691], ["Si", 0.1667, 0.5, 0.1107], ["Si", 0.3333, 0.8333, 0.1107], ["Si", 0.1667, 1.0, 0.1107], ["Si", 0.3333, 0.3333, 0.1107], ["Si", 0.5, 0.6667, 0.1107], ["Si", 0.5, 0.1667, 0.1107], ["Si", 0.6667, 0.5, 0.1107], ["Si", 0.8333, 0.8333, 0.1107], ["Si", 0.6667, 1.0, 0.1107], ["Si", 0.8333, 0.3333, 0.1107], ["Si", 0.0, 0.6667, 0.1107], ["Si", 0.0, 0.1667, 0.1107], ["C", 0.1667, 0.6667, 0.1246], ["C", 0.3333, 0.0, 0.1246], ["C", 0.1667, 0.1667, 0.1246], ["C", 0.3333, 0.5, 0.1246], ["C", 0.5, 0.8333, 0.1246], ["C", 0.5, 0.3333, 0.1246], ["C", 0.6667, 0.6667, 0.1246], ["C", 0.8333, 0.0, 0.1246], ["C", 0.6667, 0.1667, 0.1246], ["C", 0.8333, 0.5, 0.1246], ["C", 0.0, 0.8333, 0.1246], ["C", 0.0, 0.3333, 0.1246], ["Si", 0.1667, 0.6667, 0.1661], ["Si", 0.3333, 0.0, 0.1661], ["Si", 0.1667, 0.1667, 0.1661], ["Si", 0.3333, 0.5, 0.1661], ["Si", 0.5, 0.8333, 0.1661], ["Si", 0.5, 0.3333, 0.1661], ["Si", 0.6667, 0.6667, 0.1661], ["Si", 0.8333, 0.0, 0.1661], ["Si", 0.6667, 0.1667, 0.1661], ["Si", 0.8333, 0.5, 0.1661], ["Si", 0.0, 0.8333, 0.1661], ["Si", 0.0, 0.3333, 0.1661], ["C", 1.0, 0.5, 0.1798], ["C", 0.1667, 0.8333, 0.1798], ["C", 0.0, 0.0, 0.1798], ["C", 0.1667, 0.3333, 0.1798], ["C", 0.3333, 0.6667, 0.1798], ["C", 0.3333, 0.1667, 0.1798], ["C", 0.5, 0.5, 0.1798], ["C", 0.6667, 0.8333, 0.1798], ["C", 0.5, 1.0, 0.1798], ["C", 0.6667, 0.3333, 0.1798], ["C", 0.8333, 0.6667, 0.1798], ["C", 0.8333, 0.1667, 0.1798], ["Si", 1.0, 0.5, 0.2214], ["Si", 0.1667, 0.8333, 0.2214], ["Si", 0.0, 0.0, 0.2214], ["Si", 0.1667, 0.3333, 0.2214], ["Si", 0.3333, 0.6667, 0.2214], ["Si", 0.3333, 0.1667, 0.2214], ["Si", 0.5, 0.5, 0.2214], ["Si", 0.6667, 0.8333, 0.2214], ["Si", 0.5, 1.0, 0.2214], ["Si", 0.6667, 0.3333, 0.2214], ["Si", 0.8333, 0.6667, 0.2214], ["Si", 0.8333, 0.1667, 0.2214], ["C", 0.1667, 0.6667, 0.2353], ["C", 0.3333, 0.0, 0.2353], ["C", 0.1667, 0.1667, 0.2353], ["C", 0.3333, 0.5, 0.2353], ["C", 0.5, 0.8333, 0.2353], ["C", 0.5, 0.3333, 0.2353], ["C", 0.6667, 0.6667, 0.2353], ["C", 0.8333, 0.0, 0.2353], ["C", 0.6667, 0.1667, 0.2353], ["C", 0.8333, 0.5, 0.2353], ["C", 0.0, 0.8333, 0.2353], ["C", 0.0, 0.3333, 0.2353], ["H", 0.1667, 0.6667, 0.2588], ["H", 0.3333, 0.0, 0.2588], ["H", 0.1667, 0.1667, 0.2588], ["H", 0.3333, 0.5, 0.2588], ["H", 0.5, 0.8333, 0.2588], ["H", 0.5, 0.3333, 0.2588], ["H", 0.6667, 0.6667, 0.2588], ["H", 0.8333, 0.0, 0.2588], ["H", 0.6667, 0.1667, 0.2588], ["H", 0.8333, 0.5, 0.2588], ["H", 0.0, 0.8333, 0.2588], ["H", 0.0, 0.3333, 0.2588], ["O", 0.3527, 0.6813, 0.9639], ["O", 0.2658, 0.7631, 0.8101], ["La", 0.7159, 0.4055, 0.7786], ["Al", 0.4876, 0.3276, 0.6516], ["O", 0.0916, 0.2612, 0.7563], ["O", 0.7084, 0.2632, 0.8236], ["Al", 0.2453, 0.4366, 0.7456], ["La", 0.1492, 0.0541, 0.6706], ["Al", 0.0701, 0.1148, 0.7339], ["Al", 0.6643, 0.1585, 0.6546], ["Al", 0.6535, 0.1731, 0.7271], ["O", 0.6766, 0.1965, 0.9085], ["La", 0.4193, 0.4509, 0.8135], ["O", 0.6361, 0.3021, 0.6386], ["O", 0.9634, 0.4607, 0.9624], ["O", 0.669, 0.8231, 0.9636], ["O", 0.8284, 0.6382, 0.9646], ["O", 0.3497, 0.3712, 0.9092], ["O", 0.191, 0.8684, 0.9614], ["O", 0.3958, 0.0825, 0.9232], ["O", 0.7784, 0.0831, 0.8627], ["Al", 0.3226, 0.1256, 0.8168], ["O", 0.1771, 0.4991, 0.7182], ["O", 0.2911, 0.7297, 0.7502], ["Al", 0.7373, 0.5597, 0.8968], ["Al", 0.9285, 0.774, 0.725], ["Al", 0.9523, 0.2904, 0.7729], ["O", 0.8039, 0.2615, 0.7509], ["O", 0.0702, 0.7516, 0.7389], ["O", 0.3863, 0.0382, 0.8405], ["O", 0.3122, 0.8112, 0.6974], ["O", 0.2457, 0.1289, 0.7316], ["O", 0.3425, 0.2063, 0.9637], ["Al", 0.1572, 0.6632, 0.7171], ["Al", 0.4431, 0.3737, 0.9404], ["Al", 0.4186, 0.8179, 0.6658], ["O", 0.522, 0.4967, 0.6386], ["O", 0.3379, 0.6834, 0.6394], ["O", 0.6259, 0.5764, 0.7827], ["Al", 0.995, 0.3124, 0.9478], ["La", 0.2873, 0.954, 0.7576], ["Al", 0.5819, 0.6025, 0.7468], ["O", 0.4303, 0.2916, 0.6866], ["O", 0.6615, 0.8385, 0.6367], ["O", 0.8726, 0.5672, 0.8208], ["O", 0.958, 0.2322, 0.913], ["O", 0.8216, 0.1801, 0.6379], ["O", 0.3012, 0.236, 0.8425], ["La", 0.0206, 0.799, 0.8342], ["La", 0.6328, 0.7988, 0.8624], ["O", 0.424, 0.5591, 0.8583], ["O", 0.3401, 0.176, 0.6355], ["Al", 0.7942, 0.421, 0.8444], ["O", 0.8382, 0.6537, 0.6386], ["O", 0.1081, 0.7239, 0.8762], ["O", 0.4755, 0.6817, 0.9122], ["O", 0.9827, 0.9904, 0.6371], ["La", 0.0175, 0.3555, 0.6761], ["La", 0.7008, 0.7243, 0.6718], ["O", 0.5269, 0.9969, 0.7387], ["Al", 0.4646, 0.818, 0.7259], ["O", 0.6667, 0.312, 0.9649], ["O", 0.1549, 0.3227, 0.6401], ["O", 0.9459, 0.9338, 0.7441], ["La", 0.7608, 0.8915, 0.7827], ["La", 0.4395, 0.2237, 0.8788], ["Al", 0.2113, 0.6235, 0.7837], ["O", 0.0424, 0.0123, 0.9646], ["O", 0.9933, 0.5131, 0.6379], ["O", 0.4527, 0.2571, 0.7935], ["Al", 0.5057, 0.6833, 0.9492], ["La", 0.9083, 0.9706, 0.9221], ["O", 0.5636, 0.2701, 0.737], ["O", 0.5388, 0.803, 0.6908], ["O", 0.1212, 0.0093, 0.9107], ["O", 0.0309, 0.4757, 0.7814], ["Al", 0.2173, 0.0313, 0.9431], ["O", 0.8102, 0.8295, 0.8265], ["O", 0.6204, 0.4398, 0.9249], ["O", 0.1462, 0.824, 0.6398], ["O", 0.778, 0.7399, 0.8945], ["O", 0.9095, 0.3911, 0.8681], ["O", 0.4136, 0.4409, 0.7365], ["O", 0.0433, 0.1597, 0.6987], ["O", 0.0187, 0.5843, 0.6902], ["Al", 0.3395, 0.519, 0.8932], ["O", 0.7085, 0.191, 0.6907], ["O", 0.669, 0.4462, 0.8656], ["O", 0.1835, 0.5382, 0.901], ["O", 0.1734, 0.982, 0.7996], ["Al", 0.803, 0.4816, 0.9464], ["O", 0.1554, 0.344, 0.9647], ["La", 0.3098, 0.805, 0.9108], ["Al", 0.0302, 0.5464, 0.8886], ["Al", 0.8272, 0.2217, 0.8884], ["O", 0.8471, 0.1644, 0.9653], ["O", 0.8866, 0.5397, 0.9117], ["Al", 0.5732, 0.1493, 0.9399], ["O", 0.433, 0.842, 0.8693], ["O", 0.5216, 0.0063, 0.9641], ["O", 0.5861, 0.938, 0.8181], ["O", 0.491, 0.5182, 0.9653], ["O", 0.2986, 0.5191, 0.7809], ["O", 0.9605, 0.8055, 0.6866], ["O", 0.5056, 0.9932, 0.6416], ["Al", 0.997, 0.6732, 0.6594], ["Al", 0.4086, 0.8876, 0.8333], ["O", 0.8658, 0.1432, 0.7984], ["Al", 0.418, 0.2837, 0.7237], ["Al", 0.7376, 0.1148, 0.8261], ["O", 0.5647, 0.7561, 0.748], ["O", 0.7387, 0.6428, 0.7262]]}, "definitions": "The barrier for holes is the channel's valence edge less the insulator's, and that for electrons is the insulator's conduction edge less the channel's. By our own rule, the glass's valence edge passes over one filled level for every 20 anions, which in oxides usually puts it 0.2 to 0.7 eV under the highest, and with nitrogen can put it further. Its conduction edge passes over up to as many empty levels that are spread over fewer than ten atoms.", "run_times": ["r²SCAN and HSE06 on the channel's crystal (8 atoms): 8 s on 16 vCPUs (Intel Xeon).", "melt, quench and vibrations of the glass with PET-MAD, 6 runs (110 atoms): 1,191 to 2,491 s each on 4 vCPUs (AMD EPYC, Intel Xeon).", "r²SCAN relaxation of the glass in the DFT code, 6 runs (110 atoms): 117 to 290 s each on 16 vCPUs (AMD EPYC).", "levels of the glass in the DFT code, once with HSE06 and twice with dielectric-dependent PBE0, 6 runs (110 atoms): 220 to 383 s each on 16 vCPUs (AMD EPYC, Intel Xeon).", "melt and quench of the insulator on the channel with PET-MAD, 10 runs (280 atoms): 1,206 to 1,524 s each on 16 vCPUs (AMD EPYC, Intel Xeon).", "r²SCAN relaxation of the stack in the DFT code, 10 runs (376 atoms): 154 to 512 s each on 16 vCPUs (AMD EPYC, Intel Xeon)."]}